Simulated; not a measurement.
{"formula": "Rb6TeO6", "space_group": "R-3", "property": "effective masses", "method": {"name": "r²SCAN without spin–orbit coupling or phonons, as the bare bands' conductivity masses, averaged over each edge's carriers at 300 K", "program": "The DFT code and BoltzTraP2 26.3.1", "known_error": "We have no test on bands as narrow as its holes', whose masses depend strongly on the functional, and whose real carriers often hop as small polarons, while in our tests the electrons' masses of 12 semiconductors were 8% off HSE06's."}, "notes": ["A carrier's mass is the harmonic mean over directions.", "The distance to the next band is the least at one k-point, among the states within 0.1 eV of the edge.", "Coordinates of k are in the reciprocal axes of the conventional cell.", "The remaining notes are on the crystal's structure and ground state.", "The gap in r²SCAN is typically 20 to 30% too narrow, by our tests."], "structure": {"cell": {"a": 10.278, "c": 8.767}, "sites": [["Rb", "18f", 0.0466, 0.2537, 0.6664], ["Te", "3a", 0, 0, 0], ["O", "18f", 0.0317, 0.1707, 0.1306]], "relaxed_in": "r²SCAN", "starting_structure": "a calculated one, made by putting other elements into a structure from the Materials Project or the Crystallography Open Database and relaxing it with the learned potential PET-OMat"}, "values": {"electron_mass_mₑ": 0.46, "electron_masses_by_direction_mₑ": {"in the ab plane": 0.45, "along c": 0.49}, "electron_density_of_states_mass_mₑ": 0.45, "effective_density_of_conduction_states_at_300_K_per_cm3": 7.6e+18, "conduction_bottom_at": "Γ", "distance_to_the_next_conduction_band_eV": 2.09, "hole_mass_mₑ": 9.8, "hole_masses_by_direction_mₑ": {"in the ab plane": 8.3, "along c": 15}, "hole_density_of_states_mass_mₑ": 17, "effective_density_of_valence_states_at_300_K_per_cm3": 1.8e+21, "valence_top_at": "zone-boundary point k = (0.5, 0, 0.5)", "distance_to_the_next_valence_band_eV": 0.0}, "ground_state": {"method": "r²SCAN", "program": "dft", "energy_above_hull_meV_per_atom": 4, "magnetic_order": "none"}, "run_times": {"this_property": ["r²SCAN single point with band energies (13 atoms, 54 k-points, bands at 40 k-points): 25 s on 4 vCPUs (Intel Xeon).", "r²SCAN single point with band energies, 4 runs (13 atoms, 54 k-points): from 7 s (bands at 246 k-points) to 22 s (bands at 320 k-points) on 16 vCPUs, summing to 48 s.", "BoltzTraP2, band interpolation and Boltzmann transport (13 atoms, 5 bands, 326 irreducible k-points): 4 s on 4 vCPUs (Intel Xeon).", "Together these used 15 vCPU-minutes."]}}